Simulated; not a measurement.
{"formula": "SnSi2Te6", "space_group": "C2/c", "property": "electric field gradients and quadrupole couplings", "method": {"name": "r²SCAN+rVV10", "program": "dft", "known_error": "In our tests on 74 crystals, 83 quadrupole couplings of various elements lay typically 10% from the measured ones, and within 25% four times in five, though small ones can be far off."}, "notes": ["The gradients are for atoms at rest. Vzz is the tensor's principal value of largest size. A site's number counts its element's sites in the structure's order.", "Spin–orbit coupling is left out, which can move the gradients at and beside Sn and Te. In our tests it moved some heavy elements' by next to nothing, and Bi's in Bi₂Se₃ by over half."], "caution": "The crystal's structure or ground state is in some doubt; see the notes after the results.", "structure": {"cell": {"a": 13.295, "b": 12.518, "c": 7.214, "beta": 104.18}, "sites": [["Sn", "4e", 0, 0.128, 0.25], ["Si", "8f", 0.193, 0.441, 0.2227], ["Te", "8f", 0.1131, 0.0662, 0.6714], ["Te", "8f", 0.1253, 0.3941, 0.5152], ["Te", "8f", 0.146, 0.2782, 0.003]], "relaxed_in": "r²SCAN+rVV10", "starting_structure": "a calculated one from the Alexandria database"}, "values": {"sites": {"Sn": {"Vzz_1e21_V_per_m2": -7.35, "asymmetry": 0.18}, "Si": {"Vzz_1e21_V_per_m2": 0.53, "asymmetry": 0.68, "Vzz_axis": "at 72° to its shortest bond (to Te)"}, "Te1": {"Vzz_1e21_V_per_m2": 39.6, "asymmetry": 0.76}, "Te2": {"Vzz_1e21_V_per_m2": -60.9, "asymmetry": 0.44}, "Te3": {"Vzz_1e21_V_per_m2": -67.3, "asymmetry": 0.69}}}, "ground_state": {"method": "r²SCAN+rVV10", "program": "dft", "energy_above_hull_meV_per_atom": 102, "magnetic_order": "none"}, "notes_on_the_results": {"notes": ["By Löwdin's projections, Si's p orbital along the axis of Vzz holds 0.83 electrons, and the two across it 0.84 each on average. These counts move charge from anions to cations, so they compare only between sites with like neighbours, and to about 0.03 electron. In our tests an imbalance of under 0.2 electron followed the gradient poorly.", "The remaining notes are on the crystal's structure and ground state.", "In r²SCAN+rVV10, a gap as narrow as this crystal's is often half the real one, or less."]}, "run_times": {"this_property": ["r²SCAN+rVV10 single point with electric field gradients (18 atoms, 75 k-points): 14 s on 16 vCPUs (AMD EPYC).", "r²SCAN+rVV10 single point (18 atoms, 75 k-points): 25 s on 16 vCPUs (AMD EPYC).", "Together these used 10 vCPU-minutes."]}}